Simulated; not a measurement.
{"formula": "Lu2NiSn6", "space_group": "Cmmm", "property": "relaxed structure and formation energy", "method": {"name": "r²SCAN", "program": "dft", "known_error": "On alloys and other crystals with few anions or none in our tests, it missed measured formation enthalpies by 0.05 eV per atom and volumes by 1.5% on average. Its competing phases and elements may have used one too. Put on one zero, their energies agreed within 0.13 meV per atom in nine of ten, but about one magnetic run in fifty ended in another state."}, "notes": ["A learned potential took the relaxation's first steps, and DFT finished it. No distortion of lower symmetry was looked for, except any that an order of spins or orbitals brings, so the crystal may be unstable against one.", "The values with spin–orbit coupling rest on a further run, with no atom moved. All the others leave it out.", "The hull is built from a list of measured and predicted phases of these elements, in the same method. Most of those were relaxed by a learned potential and then loosely by DFT, which in a few left the potential's cell as it was.", "In our tests the cohesive energies of 22 transition metals missed by 0.4 eV per atom on average, and a compound carries its elements' errors in proportion.", "The states at the Fermi level are averaged over about 0.1 eV.", "A label such as Sn1 counts that element's sites, in the structure's order.", "Our list of phases has no other structure of this formula, so none was compared.", "r²SCAN puts grey tin, the reference for Sn, about 0.1 eV per atom too far below white tin, the metal (against the real difference in Mehl et al., arXiv:2010.07168). So a metal's formation energy can be about 0.1 eV too high for each Sn atom, as our fit to measured intermetallics also finds, with a wide scatter. That changes its energy above the hull only where elemental Sn is a competing phase."], "values": {"formation_energy_eV_per_atom": -0.394, "energy_above_hull_meV_per_atom": 1, "cohesive_energy_eV_per_atom": 4.05, "band_gap_eV": 0.0, "states_at_fermi_level_per_eV_per_atom": 0.31, "unenhanced_sommerfeld_coefficient_mJ_per_K2_per_mol_of_atoms": 0.74, "density_g_per_cm3": 8.86, "volume_Å3_per_atom": 23.34, "magnetic_order": "none", "formation_energy_with_spin_orbit_eV_per_atom": -0.392, "band_gap_with_spin_orbit_eV": 0.0, "states_at_fermi_level_with_spin_orbit_per_eV_per_atom": 0.32, "dimensions_of_bonding": 3, "is_polar": false, "nearest_neighbours_Å": {"Ni–Sn": 2.67, "Sn–Sn": 2.94, "Lu–Sn": 3.12}, "neighbours": {"Lu": "10 Sn (4 at 3.12, 4 at 3.23 and 2 at 3.42 Å)", "Ni": "8 Sn (4 at 2.67 and 4 at 2.68 Å) [cube]", "Sn1": "2 Ni at 2.68 Å (109° apart), 5 Sn (4 at 3.06 and 1 at 3.13 Å) and 2 Lu at 3.23 Å", "Sn2": "2 Ni at 2.67 Å (107° apart), 5 Sn (4 at 3.06 and 1 at 3.17 Å) and 2 Lu at 3.23 Å", "Sn3": "2 Sn at 2.94 Å and 6 Lu (4 at 3.12 and 2 at 3.42 Å)"}, "shortest_distances_of_other_pairs_Å": {"Lu–Lu": 3.91}, "lowest_mixture_of_other_formulas": [{"formula": "LuNiSn2", "space_group": "Pnma", "share_of_atoms": 0.444, "formation_energy_eV_per_atom": -0.508, "structure_is_from": "the Materials Project"}, {"formula": "LuSn2", "space_group": "Cmcm", "share_of_atoms": 0.333, "formation_energy_eV_per_atom": -0.507, "structure_is_from": "the Materials Project"}, {"formula": "Sn", "share_of_atoms": 0.222}], "energy_above_that_mixture_meV_per_atom": 1}, "measured": ["Measured at an unlisted temperature: a = 4.301 Å, b = 22.278 Å and c = 4.366 Å (Dopovidi Akademii Nauk Ukrains'koi RSR, Seriya B: Geologichni, Khimichni ta Biologichni Nauki, page 24, 1985; COD 1522911). The relaxed volume is 0.4% larger. In the measured cell, the relaxed fractional coordinates put every atom within 0.08 Å of its measured place.", "Measured: volume 23.24 Å³/atom (diffraction)."], "structure": {"cell": {"a": 4.3, "b": 22.441, "c": 4.353}, "sites": [["Lu", "4i", 0, 0.1772, 0], ["Ni", "2c", 0.5, 0, 0.5], ["Sn", "4i", 0, 0.4303, 0], ["Sn", "4j", 0, 0.0705, 0.5], ["Sn", "4j", 0, 0.2947, 0.5]], "relaxed_in": "r²SCAN", "before_relaxation": {"source": "a measured one from the Crystallography Open Database", "space_group": "Cmmm", "cell": {"a": 4.301, "b": 22.278, "c": 4.366}, "sites": [["Lu", "4i", 0, 0.1781, 0], ["Ni", "2c", 0.5, 0, 0.5], ["Sn", "4i", 0, 0.4291, 0], ["Sn", "4j", 0, 0.0709, 0.5], ["Sn", "4j", 0, 0.2982, 0.5]]}}, "notes_on_the_results": {"notes": ["The formation energy is relative to hcp Lu (ferromagnetic in r²SCAN, unlike the real metal; the moments lower it by about 25 meV per atom), ferromagnetic fcc Ni and grey Sn.", "The relaxed crystal is itself among the listed phases, one from the Materials Project, and the Materials Project or the COD lists a sample in its space group.", "No lower state came from starting with parallel or opposed spins."]}, "run_times": {"relaxation_and_ground_state": ["r²SCAN single point, 7 runs (9 atoms): from 17 s (288 k-points, light settings) to 47 s (480 k-points) on 4 vCPUs (AMD EPYC), summing to 3.2 min.", "r²SCAN single point, 4 runs (18 atoms, spin-polarised, light settings): from 13 s (80 k-points) to 25 s (144 k-points) on 16 vCPUs (AMD EPYC), summing to 70 s.", "r²SCAN relaxation (9 atoms, 243 k-points, 5 steps): 14 s on 16 vCPUs (AMD EPYC).", "r²SCAN single point with band energies (9 atoms, 243 k-points, bands at 226 k-points): 16 s on 16 vCPUs (AMD EPYC).", "r²SCAN single point with density of states (9 atoms, 100 k-points, 800-point k-mesh for the density of states): 16 s on 16 vCPUs (AMD EPYC).", "r²SCAN+SOC single point with density of states (9 atoms, 100 k-points, 800-point k-mesh for the density of states): 42 s on 16 vCPUs (AMD EPYC).", "Together these used 55 vCPU-minutes."]}}